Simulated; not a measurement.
{"formula": "Sb2S3", "space_group": "Pnma", "property": "point defect", "of": {"defect": "S on Sb's site", "site": ["Sb", "4c", 0.0289, 0.25, 0.1732]}, "method": {"name": "DD-RSH-CAM supercell at one k-point, with the atoms relaxed from where r²SCAN+rVV10 left them after a search in PBEsol, and corrected for its size, with r²SCAN+rVV10's changes of energy in a larger supercell of 120 atoms", "program": "VASP 6.6.1, with our DFT code for the band gap and the permittivities, and pydefect 0.10.1 for the correction", "known_error": "This sort of defect wasn't checked systematically, but donors' levels deeper than 0.1 eV were 0.4 eV from measured ones on average, and anion vacancies' 0.2 eV; those tests had no larger supercell and no relaxation in the hybrid."}, "notes": ["Only the nearest neighbours are listed, so longer bonds may be left out. An element's sites are numbered in the order in which the structure lists them.", "The remaining notes are on the crystal's structure and ground state.", "The gap in r²SCAN+rVV10 is typically 20 to 30% too narrow, by our tests."], "caution": "The crystal's structure or ground state is in some doubt; see the notes after the results.", "values": {"host_band_gap_eV": 1.76, "further_charges_may_be_stable": true}, "structure": {"cell": {"a": 11.479, "b": 3.842, "c": 11.215}, "sites": [["Sb", "4c", 0.0289, 0.25, 0.1732], ["Sb", "4c", 0.3526, 0.25, 0.965], ["S", "4c", 0.0496, 0.25, 0.6223], ["S", "4c", 0.2045, 0.25, 0.3091], ["S", "4c", 0.376, 0.25, 0.5608]], "relaxed_in": "r²SCAN+rVV10", "starting_structure": "a calculated one from the Materials Project"}, "ground_state": {"method": "r²SCAN+rVV10", "program": "our DFT code", "energy_above_hull_meV_per_atom": 0, "magnetic_order": "none"}, "notes_on_the_results": {"notes": ["Charges from +1 to −1 were calculated, in a supercell of 60 atoms whose images lie 11.2 Å apart. There, at one mean-value k-point, away from Γ, VASP relaxed 20 defect structures with PBEsol, and then, with r²SCAN+rVV10, the best at each charge that the defect held. A relaxation stops, often at its first step in the second functional, once it is predicted to gain under 4 meV more in the first or 8 meV in the second, and that gain is counted. One that runs out of steps may have up to 50 meV left. The size correction (after Kumagai and Oba) uses a static permittivity of 11 to 123 by axis. Each of two sites of Sb had its own search through the charges. The numbers here are for the site Sb1, on which the defect costs least in r²SCAN+rVV10, to within 0.05 eV, at a charge of −1.", "VASP then relaxed the perfect cell and four of the defect's structures in DD-RSH-CAM, on the same lattice but without dispersion forces. The perfect cell's atoms moved by up to 0.07 Å, which gained 0.57 eV, and the defect's structures were given the same moves beforehand. The valence-band top is the perfect cell's highest level, moved by r²SCAN's step from its k-point to the true top. The gap of 1.76 eV is DD-RSH-CAM's by our DFT code on r²SCAN's structure, less the 0.04 eV by which relaxing narrowed it at the cell's k-point. These values leave out spin–orbit coupling, which narrows the ground state's gap by 0.05 eV. DD-RSH-CAM's share of exact exchange falls from 100% at short range to 9% at long range, which is the inverse of the crystal's electronic permittivity, and is half way between at 0.4 Å.", "With r²SCAN+rVV10, VASP also relaxed the states that are stable or nearly so in a larger supercell, of 120 atoms whose images lie 16.0 Å apart, and corrected them likewise. That changed their energies by +0.01 eV at +1, −0.11 eV at 0 and −0.02 eV at −1. DD-RSH-CAM wasn't run in that cell, and its energies at those charges are given the same changes.", "As the Fermi level rises through the gap, the defect's charge goes from +1 to −1. (+1/−1) lies 0.58 eV above the valence-band top and 1.18 eV below the conduction-band bottom. It takes more than one electron at once, but there the charge 0 lies 0.03 eV higher, so near that a negative U isn't shown.", "Counting from the valence-band top, the study from r²SCAN+rVV10's energies, in HSE06's gap of 1.8 eV, has (+1/−1) at 0.58 eV. That puts (+1/−1) 1.24 eV below HSE06's conduction-band bottom.", "At a charge of +1, it has 3 S at 2.05 Å, where Sb had 3 S at 2.47 to 2.51 Å, and lies 0.6 Å off the site. At a charge of −1, it has 2 S at 2.03 Å, where Sb had 3 S at 2.47 to 2.51 Å, and lies 0.7 Å off the site.", "The defect's own relaxation in DD-RSH-CAM gained 0.07 eV at +1, 0.11 eV at 0 and 0.10 eV at −1.", "The following capture's numbers are only for information, and aren't settled, since one of its two states isn't counted as stable. At a charge of +1 the defect can capture an electron from the conduction-band bottom, which frees 1.15 eV. The atoms then move, by 10.0 amu^½ Å in mass-weighted distance, and give 1.23 eV to phonons, which is more than that, so it gives off no light. Of that relaxation, 0.12 eV is the correction for the cell's size, mostly for the ions' polarisation beyond it. The motion and its forces are only those within the cell. By the forces that set off that motion, the phonons' mean energy is 9 meV, and so the Huang–Rhys factor is 131. The two states' parabolas cross 0.00 eV up, which is the classical barrier to capture without light. Any error in DD-RSH-CAM's gap passes into these energies. This capture is at the level (+1/0), 0.60 eV above the valence-band top and 1.15 eV below the conduction-band bottom. That isn't among the levels above, since the state at a charge of 0 misses being stable by 0.03 eV where it comes nearest. In that state, with one unpaired electron and 38% of the atoms' spin on one S, it has 2 S at 1.98 Å, where Sb had 3 S at 2.47 to 2.51 Å, and lies 0.8 Å off the site.", "The levels on the other site are only for information, and are from r²SCAN+rVV10's energies in the first supercell, counted from HSE06's valence-band top. On Sb2 it costs 0.31 eV more in mid-gap, and has (+1/−1) at 0.70 eV.", "The remaining notes are on the crystal's structure and ground state.", "The crystal's relaxation began in space group Pmn2_1 with 20 atoms in the primitive cell, and ended within 0.03 Å of the higher symmetry of space group Pnma.", "Only estimates put some other structures of this formula higher, so one may still be lower. They rest partly on a stored DFT result in ABINIT's r²SCAN, shifted by a fit to the scale of our DFT code's r²SCAN+rVV10, and partly on a structure that a learned potential relaxed, and DFT didn't."]}, "run_times": {"this_property": ["Our DFT code, r²SCAN DFPT permittivity and Born charges with their ground state (20 atoms, 32 k-points, 32-point k-mesh for the density and further k-points of its own for the field's response): 81 s on 16 vCPUs (AMD EPYC).", "Our DFT code, RPA@r²SCAN dielectric matrix at one q-point with its ground state (20 atoms, 2 k-points, 2,063 empty bands, 150 eV screening cutoff): 2.0 min on 16 vCPUs (AMD EPYC).", "Our DFT code, DD-RSH-CAM single point (20 atoms, 32 k-points): 1.9 min on 32 vCPUs (AMD EPYC).", "Our DFT code, DD-RSH-CAM's screened stand-in single point with band energies (20 atoms, 32 k-points, bands at 1 k-point): 2.1 min on 32 vCPUs (AMD EPYC).", "Our DFT code, r²SCAN single point, 2 runs (20 atoms): 13 s (20 k-points) and 20 s (90 k-points) on 4 vCPUs (AMD EPYC).", "Our DFT code, r²SCAN single point with band energies (20 atoms, 20 k-points, bands at 59 k-points): 11 s on 16 vCPUs (AMD EPYC).", "Our DFT code, r²SCAN single point with band energies, 5 runs (20 atoms): from 13 s (20 k-points, bands at 4 k-points) to 18 s (48 k-points, bands at 4 k-points) on 4 vCPUs (AMD EPYC), summing to 80 s.", "Our DFT code, HSE06 single point with band energies (20 atoms, 32 k-points, bands at 2 k-points): 1.9 min on 32 vCPUs (AMD EPYC).", "Our DFT code, r²SCAN DFPT Γ-point phonons, permittivity and Born charges with their ground state (20 atoms, 32 k-points, 32-point k-mesh for the density and further k-points of its own for the field's response): 2.4 min on 16 vCPUs (AMD EPYC).", "Our DFT code, r²SCAN DFPT Γ-point phonons with their ground state (20 atoms, 126 k-points): 2.1 min on 16 vCPUs (AMD EPYC).", "pydefect, finite-size charge corrections, 32 runs: 2 to 3 s each on 4 vCPUs (AMD EPYC), summing to 78 s.", "Its runs, timed or not, include those on the perfect crystal, and the semilocal search for the defect's structures."]}}